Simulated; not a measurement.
{"material": "YB₂ on c-BN(001)", "family": "contacts to nitride semiconductors", "design": {"semiconductor": "c-BN", "face": "(001)", "contact": "YB2"}, "name": "YB₂ on c-BN(001)", "semiconductor": "c-BN", "semiconductor_face": "(001)", "contact": "YB2", "contact_structure": "relaxed from COD 1510853", "contact_space_group": "P6/mmm", "spin": "none, so any magnetic order is left out", "terminating_element": null, "segregated_element": null, "method": "Periodic cells of alternating semiconductor and contact, each with two interfaces and its own orientation of the contact, which takes the strain. The learned potential PET-MAD chose each cell's endings and arrangement. Our DFT code then relaxed all but the semiconductor's middle in r²SCAN (PAW, 480 eV). A barrier joins r²SCAN's Fermi level to the bulk's HSE06 band edges through the electrostatic potential in that middle, with spin–orbit coupling in the valence edge. It and the interface energy are means of the cell's two interfaces. The interface energy is against the bulk semiconductor and the strained contact, whose strain energy is the learned potential's, at the chemical potentials given, which are in the middle of any range that is left free, and against the pure element for any added atoms. That with no reservoir has each cell at the potentials that favour it least, of those that the two crystals allow. A relaxation has settled once its forces are under 0.12 eV/Å and the next step promises under 0.03 eV, or once they are under 0.35 eV/Å and two steps have gained under 0.03 eV.", "check_against_measurements": {"summary": "This method failed its comparison with measurements on such contacts. Against published electron barriers of 13 contacts on GaN and AlN, it was 1.16 eV off (root mean square), though studies of n-type and p-type layers differ by more than that among themselves. Within one study, the difference between two contacts was 1.00 eV off, which is worse than the 0.42 eV of predicting none. AlGaN₂, BN, most compounds and interface energies are unchecked. That comparison came before the search was made to favour stoichiometric faces, and a rerun of most of its cases was still worse than predicting none. The calculated gaps of GaN and AlN are 3.15 and 5.61 eV, against a measured 3.43 (Liu et al., MRS Proceedings) and 6.02 (Physical Review B 82, 075208, 2010). So these values are this method's, and aren't known to be a real contact's.", "properties": {}}, "notes": ["every interface is clean and at 0 K; the search lets the outer 3 to 4 Å of each crystal mix, which for a reactive metal can take up most or all of the contact, as that may be only 11 Å thick", "the search is short and can miss the lowest arrangement, and the barriers have no image lowering or band bending", "the k-mesh is shifted to leave out the zone's centre, so states at a band's very edge aren't sampled; a negative barrier means that the Fermi level lies in the band, and its size is rough", "VASP supplied the band edges' small steps from the k-mesh to the true extrema, and the spin–orbit shift", "in choosing the cells, any more or less N than a stoichiometric face has was priced at whichever end of the semiconductor's range of chemical potentials favours it least"], "electron_barrier_eV": 3.07, "hole_barrier_eV": 2.72, "hse06_band_gap_eV": 5.78, "interface_energy_J_per_m2": 3.23, "interface_energy_with_no_reservoir_J_per_m2": 3.53, "values_are": "means over the cells", "cells_without_a_result": 0, "barrier_standard_error_eV": 0.33, "barrier_standard_error_is": "from these cells' scatter", "chemical_potentials_against_the_elements_eV": {"B": -0.48, "N": -2.16, "Y": -0.96}, "cells": [{"contact_face": "(10-10)", "contact_strains_percent": [6.1, -3.5], "area_angstrom2": 52.2, "formula": "B112N77Y20", "electron_barrier_eV": 3.39, "hole_barrier_eV": 2.39, "interface_energy_J_per_m2": 3.06, "rough_electron_barriers_at_the_semiconductors_upper_and_lower_faces_from_the_field_in_its_middle_eV": [3.0, 3.79], "k_mesh": [6, 4, 1], "largest_force_eV_per_angstrom": 0.347, "relaxation_settled": true, "thickest_mixed_layer_angstrom": 0.0, "contact_atoms": 59, "contact_atoms_over_3.6_angstrom_from_the_semiconductors": 34, "structure_from_the_learned_potential": {"lattice_angstrom": [[-5.11, 0.0, 0.0], [-2.555, -10.22, 0.0], [-0.023, -2.42, 31.163]], "species": ["B", "B", "B", "B", "B", "B", "B", "B", "Y", "Y", "Y", "Y", "B", "B", "B", "B", "N", "N", "N", "N", "N", "N", "N", "N", "B", "B", "B", "B", "B", "B", "B", "B", "N", "N", "N", "N", "N", "N", "N", "N", "B", "B", "B", "B", "B", "B", "B", "B", "N", "N", "N", "N", "N", "N", "N", "N", "B", "B", "B", "B", "B", "B", "B", "B", "N", "N", "N", "N", "N", "N", "N", "N", "B", "B", "B", "B", "B", "B", "B", "B", "N", "N", "N", "N", "N", "N", "N", "N", "B", "B", "B", "B", "B", "B", "B", "B", "N", "N", "N", "N", "N", "N", "N", "N", "B", "B", "B", "B", "B", "B", "B", "B", "N", "N", "N", "N", "N", "N", "N", "N", "B", "B", "B", "B", "B", "B", "B", "B", "N", "N", "N", "N", "N", "N", "N", "N", "B", "B", "B", "B", "B", "B", "B", "B", "N", "N", "N", "N", "N", "N", "N", "N", "B", "B", "B", "B", "B", "B", "B", "B", "N", "N", "N", "N", "B", "N", "B", "B", "B", "Y", "Y", "Y", "Y", "B", "B", "B", "B", "B", "B", "B", "B", "Y", "Y", "Y", "Y", "B", "B", "B", "B", "B", "B", "B", "B", "Y", "Y", "Y", "Y", "B", "B", "B", "B", "B", "B", "B", "B", "Y", "Y", "Y", "Y"], "cartesian_positions_angstrom": [[-1.284, -5.116, -11.727], [-0.006, -0.001, -11.723], [-4.54, -7.672, -11.711], [-3.135, -2.554, -11.708], [-2.114, -3.829, -10.766], [-5.556, -6.397, -10.767], [-3.57, -8.954, -10.743], [-4.105, -1.266, -10.743], [-6.166, -8.952, -9.927], [-1.513, -1.271, -9.924], [-3.162, -6.471, -9.773], [-4.512, -3.752, -9.768], [-1.697, -3.84, -9.008], [-5.971, -6.384, -9.017], [-3.705, -8.98, -8.947], [-3.966, -1.238, -8.95], [-6.391, -5.118, -8.314], [-6.335, -7.543, -8.139], [-1.336, -2.668, -8.135], [-3.806, -7.766, -8.097], [-3.862, -2.449, -8.096], [-3.843, -0.034, -8.095], [-3.825, -10.184, -8.094], [-3.835, -5.109, -8.082], [-5.152, -2.563, -7.219], [-2.514, -7.652, -7.224], [-2.631, -5.112, -7.214], [-5.035, -5.1, -7.211], [-5.073, -7.671, -7.21], [-2.594, -2.543, -7.205], [-5.111, -10.21, -7.21], [-2.555, -10.215, -7.2], [-2.571, -3.833, -6.312], [-5.094, -6.382, -6.312], [-2.542, -6.384, -6.313], [-5.122, -3.831, -6.306], [-5.146, -1.279, -6.306], [-2.522, -8.931, -6.308], [-2.55, -1.269, -6.301], [-5.117, -8.938, -6.294], [-3.82, -8.94, -5.414], [-3.843, -1.282, -5.408], [-6.376, -6.384, -5.408], [-1.288, -3.831, -5.405], [-1.288, -1.277, -5.399], [-3.821, -6.389, -5.397], [-3.839, -3.839, -5.399], [-6.381, -8.942, -5.402], [-6.382, -5.108, -4.514], [-3.829, -10.214, -4.515], [-3.841, -2.56, -4.516], [-1.284, -2.556, -4.505], [-3.836, -0.002, -4.514], [-3.826, -7.672, -4.513], [-3.829, -5.113, -4.506], [-6.384, -7.663, -4.511], [-5.109, -10.221, -3.61], [-5.108, -7.662, -3.608], [-5.106, -5.112, -3.604], [-2.555, -10.22, -3.608], [-2.551, -7.664, -3.606], [-2.55, -5.108, -3.605], [-2.56, -2.556, -3.606], [-5.111, -2.554, -3.606], [-5.11, -8.942, -2.71], [-5.11, -6.387, -2.71], [-5.11, -3.832, -2.71], [-2.555, -8.942, -2.71], [-2.555, -6.387, -2.71], [-2.555, -3.832, -2.71], [-2.555, -1.278, -2.71], [-5.11, -1.278, -2.71], [-1.278, -1.278, -1.807], [-3.832, -8.942, -1.807], [-3.832, -6.387, -1.807], [-3.832, -1.278, -1.807], [-6.387, -8.942, -1.807], [-6.387, -6.387, -1.807], [-1.278, -3.832, -1.807], [-3.832, -3.832, -1.807], [-1.278, 0.0, -0.903], [-3.832, -7.665, -0.903], [-3.832, -5.11, -0.903], [-3.832, 0.0, -0.903], [-6.387, -7.665, -0.903], [-6.387, -5.11, -0.903], [-1.278, -2.555, -0.903], [-3.832, -2.555, -0.903], [-5.11, -2.555, 0.0], [0.0, 0.0, 0.0], [-2.555, -7.665, 0.0], [-2.555, -2.555, 0.0], [-2.555, 0.0, 0.0], [-5.11, -7.665, 0.0], [-5.11, -5.11, 0.0], [-2.555, -5.11, 0.0], [-5.11, -1.278, 0.903], [-2.555, -8.942, 0.903], [-2.555, -6.387, 0.903], [-2.555, -1.278, 0.903], [-5.11, -8.942, 0.903], [-5.11, -6.387, 0.903], [-5.11, -3.832, 0.903], [-2.555, -3.832, 0.903], [-3.832, -3.832, 1.807], [-3.832, -1.278, 1.807], [-6.387, -8.942, 1.807], [-1.278, -3.832, 1.807], [-1.278, -1.278, 1.807], [-3.832, -8.942, 1.807], [-3.832, -6.387, 1.807], [-6.387, -6.387, 1.807], [-3.832, -2.555, 2.71], [-3.832, 0.0, 2.71], [-6.387, -7.665, 2.71], [-1.278, -2.555, 2.71], [-1.278, 0.0, 2.71], [-3.832, -7.665, 2.71], [-3.832, -5.11, 2.71], [-6.387, -5.11, 2.71], [-2.551, -5.117, 3.603], [-2.551, -2.544, 3.608], [-2.553, -0.005, 3.594], [-5.112, -5.11, 3.599], [-5.11, -2.548, 3.6], [-0.001, -0.003, 3.601], [-2.55, -7.658, 3.598], [-5.116, -7.659, 3.59], [-5.118, -8.946, 4.472], [-5.118, -6.385, 4.5], [-2.552, -8.938, 4.496], [-2.548, -6.388, 4.52], [-2.539, -3.833, 4.522], [-5.116, -1.274, 4.528], [-5.106, -3.833, 4.52], [-2.555, -1.266, 4.535], [-3.849, -8.957, 5.343], [-3.847, -6.392, 5.37], [-6.377, -8.958, 5.366], [-3.814, -3.832, 5.39], [-6.379, -6.383, 5.411], [-1.272, -3.839, 5.424], [-3.846, -1.24, 5.423], [-1.267, -1.25, 5.441], [-3.862, -7.664, 6.253], [-3.839, -5.158, 6.275], [-6.366, -7.658, 6.289], [-3.854, -10.158, 6.301], [-3.806, -2.503, 6.305], [-6.391, -10.172, 6.338], [-1.249, -2.577, 6.371], [-1.28, -5.127, 6.389], [-5.107, -7.916, 7.011], [-5.044, -2.827, 7.111], [-5.072, -4.88, 7.14], [-2.577, -7.824, 7.152], [-2.587, -9.863, 7.204], [-5.108, -10.2, 7.257], [-2.562, -2.576, 7.267], [-2.627, -5.189, 7.265], [-2.874, -3.9, 8.1], [-5.085, -8.838, 8.125], [-2.639, -6.6, 8.125], [-2.422, -1.276, 8.131], [-4.425, -3.811, 8.346], [-5.201, -0.415, 8.474], [-1.195, -1.111, 9.031], [-1.7, -6.767, 9.316], [-5.761, -8.236, 9.371], [-3.193, -8.815, 9.643], [-4.319, -5.963, 9.73], [-1.51, -3.736, 9.933], [-3.747, -1.212, 9.971], [-1.153, -1.26, 10.915], [-2.057, -6.258, 11.003], [-5.547, -8.783, 11.01], [-4.163, -3.703, 11.157], [-4.591, -10.114, 11.817], [-3.118, -4.941, 11.85], [-5.171, -2.463, 11.88], [-6.39, -7.525, 11.982], [-2.598, -2.419, 12.834], [-7.123, -10.071, 12.782], [-3.845, -7.531, 12.77], [-5.728, -5.0, 12.847], [-5.152, -2.427, 13.784], [-4.536, -10.097, 13.766], [-6.409, -7.536, 13.802], [-3.186, -4.972, 13.798], [-4.172, -3.701, 14.719], [-1.002, -1.147, 14.704], [-5.47, -8.818, 14.717], [-2.25, -6.252, 14.733], [-1.616, -3.701, 15.671], [-3.558, -1.139, 15.656], [-2.92, -8.809, 15.654], [-4.804, -6.264, 15.665], [-4.17, -3.699, 16.629], [-0.999, -1.143, 16.622], [-5.468, -8.818, 16.621], [-2.252, -6.254, 16.628], [-3.196, -4.978, 17.571], [-5.139, -2.421, 17.563], [-4.526, -10.088, 17.566], [-6.417, -7.534, 17.565], [-5.733, -4.988, 18.494], [-2.583, -2.42, 18.475], [-7.097, -10.077, 18.488], [-3.862, -7.534, 18.506]]}, "structure_relaxed_in_r2scan": {"lattice_angstrom": [[-5.11, 0.0, 0.0], [-2.555, -10.22, 0.0], [-0.038, -2.467, 31.146]], "species": ["B", "B", "B", "B", "B", "B", "B", "B", "Y", "Y", "Y", "Y", "B", "B", "B", "B", "N", "N", "N", "N", "N", "N", "N", "N", "B", "B", "B", "B", "B", "B", "B", "B", "N", "N", "N", "N", "N", "N", "N", "N", "B", "B", "B", "B", "B", "B", "B", "B", "N", "N", "N", "N", "N", "N", "N", "N", "B", "B", "B", "B", "B", "B", "B", "B", "N", "N", "N", "N", "N", "N", "N", "N", "B", "B", "B", "B", "B", "B", "B", "B", "N", "N", "N", "N", "N", "N", "N", "N", "B", "B", "B", "B", "B", "B", "B", "B", "N", "N", "N", "N", "N", "N", "N", "N", "B", "B", "B", "B", "B", "B", "B", "B", "N", "N", "N", "N", "N", "N", "N", "N", "B", "B", "B", "B", "B", "B", "B", "B", "N", "N", "N", "N", "N", "N", "N", "N", "B", "B", "B", "B", "B", "B", "B", "B", "N", "N", "N", "N", "N", "N", "N", "N", "B", "B", "B", "B", "B", "B", "B", "B", "N", "N", "N", "N", "B", "N", "B", "B", "B", "Y", "Y", "Y", "Y", "B", "B", "B", "B", "B", "B", "B", "B", "Y", "Y", "Y", "Y", "B", "B", "B", "B", "B", "B", "B", "B", "Y", "Y", "Y", "Y", "B", "B", "B", "B", "B", "B", "B", "B", "Y", "Y", "Y", "Y"], "cartesian_positions_angstrom": [[-1.277, -5.107, -11.707], [0.004, 0.008, -11.722], [-4.517, -7.653, -11.71], [-3.145, -2.552, -11.71], [-2.11, -3.814, -10.763], [-5.548, -6.395, -10.757], [-3.546, -8.958, -10.758], [-4.111, -1.248, -10.756], [-6.134, -8.924, -9.909], [-1.526, -1.281, -9.911], [-3.161, -6.467, -9.765], [-4.5, -3.742, -9.768], [-1.703, -3.829, -9.014], [-5.959, -6.371, -9.007], [-3.682, -8.979, -8.934], [-3.979, -1.226, -8.936], [-6.386, -5.097, -8.314], [-6.338, -7.533, -8.138], [-1.324, -2.675, -8.139], [-3.816, -7.764, -8.102], [-3.846, -2.441, -8.104], [-3.841, -0.028, -8.094], [-3.822, -10.178, -8.097], [-3.83, -5.102, -8.082], [-5.147, -2.562, -7.228], [-2.515, -7.64, -7.226], [-2.63, -5.106, -7.229], [-5.033, -5.103, -7.231], [-5.082, -7.672, -7.22], [-2.58, -2.531, -7.224], [-5.108, -10.209, -7.214], [-2.554, -10.208, -7.206], [-2.56, -3.827, -6.325], [-5.101, -6.376, -6.32], [-2.549, -6.372, -6.319], [-5.119, -3.834, -6.325], [-5.14, -1.276, -6.311], [-2.52, -8.922, -6.306], [-2.542, -1.27, -6.307], [-5.124, -8.932, -6.304], [-3.827, -8.936, -5.424], [-3.837, -1.279, -5.421], [-6.381, -6.379, -5.419], [-1.283, -3.828, -5.418], [-1.283, -1.278, -5.407], [-3.829, -6.373, -5.414], [-3.837, -3.838, -5.421], [-6.379, -8.937, -5.404], [-6.39, -5.104, -4.506], [-3.834, -10.214, -4.513], [-3.834, -2.559, -4.513], [-1.28, -2.555, -4.504], [-3.838, -0.0, -4.506], [-3.828, -7.657, -4.513], [-3.835, -5.103, -4.504], [-6.382, -7.655, -4.51], [-5.11, -10.22, -3.613], [-5.111, -7.664, -3.612], [-5.109, -5.11, -3.611], [-2.561, -10.22, -3.612], [-2.547, -7.664, -3.614], [-2.561, -5.111, -3.611], [-2.552, -2.556, -3.612], [-5.112, -2.556, -3.613], [-5.11, -8.942, -2.71], [-5.11, -6.387, -2.71], [-5.11, -3.832, -2.71], [-2.555, -8.942, -2.71], [-2.555, -6.387, -2.71], [-2.555, -3.832, -2.71], [-2.555, -1.278, -2.71], [-5.11, -1.278, -2.71], [-1.278, -1.278, -1.807], [-3.832, -8.942, -1.807], [-3.832, -6.387, -1.807], [-3.832, -1.278, -1.807], [-6.387, -8.942, -1.807], [-6.387, -6.387, -1.807], [-1.278, -3.832, -1.807], [-3.832, -3.832, -1.807], [-1.278, 0.0, -0.903], [-3.832, -7.665, -0.903], [-3.832, -5.11, -0.903], [-3.832, 0.0, -0.903], [-6.387, -7.665, -0.903], [-6.387, -5.11, -0.903], [-1.278, -2.555, -0.903], [-3.832, -2.555, -0.903], [-5.11, -2.555, 0.0], [0.0, 0.0, 0.0], [-2.555, -7.665, 0.0], [-2.555, -2.555, 0.0], [-2.555, 0.0, 0.0], [-5.11, -7.665, 0.0], [-5.11, -5.11, 0.0], [-2.555, -5.11, 0.0], [-5.11, -1.278, 0.903], [-2.555, -8.942, 0.903], [-2.555, -6.387, 0.903], [-2.555, -1.278, 0.903], [-5.11, -8.942, 0.903], [-5.11, -6.387, 0.903], [-5.11, -3.832, 0.903], [-2.555, -3.832, 0.903], [-3.832, -3.832, 1.807], [-3.832, -1.278, 1.807], [-6.387, -8.942, 1.807], [-1.278, -3.832, 1.807], [-1.278, -1.278, 1.807], [-3.832, -8.942, 1.807], [-3.832, -6.387, 1.807], [-6.387, -6.387, 1.807], [-3.832, -2.555, 2.71], [-3.832, 0.0, 2.71], [-6.387, -7.665, 2.71], [-1.278, -2.555, 2.71], [-1.278, 0.0, 2.71], [-3.832, -7.665, 2.71], [-3.832, -5.11, 2.71], [-6.387, -5.11, 2.71], [-2.551, -5.104, 3.608], [-2.552, -2.553, 3.617], [-2.554, -0.008, 3.605], [-5.112, -5.11, 3.605], [-5.111, -2.551, 3.617], [-0.001, -0.008, 3.608], [-2.551, -7.656, 3.608], [-5.117, -7.668, 3.597], [-5.112, -8.95, 4.482], [-5.12, -6.386, 4.495], [-2.552, -8.942, 4.494], [-2.547, -6.377, 4.512], [-2.549, -3.831, 4.523], [-5.109, -1.273, 4.529], [-5.115, -3.837, 4.521], [-2.547, -1.275, 4.534], [-3.845, -8.967, 5.364], [-3.847, -6.394, 5.385], [-6.377, -8.965, 5.384], [-3.816, -3.846, 5.403], [-6.379, -6.376, 5.429], [-1.289, -3.84, 5.438], [-3.841, -1.253, 5.447], [-1.259, -1.262, 5.46], [-3.858, -7.67, 6.258], [-3.837, -5.164, 6.291], [-6.38, -7.662, 6.289], [-3.84, -10.173, 6.319], [-3.814, -2.527, 6.309], [-6.384, -10.18, 6.356], [-1.254, -2.586, 6.379], [-1.284, -5.115, 6.389], [-5.113, -7.906, 7.024], [-5.055, -2.834, 7.134], [-5.078, -4.877, 7.154], [-2.581, -7.796, 7.164], [-2.578, -9.885, 7.218], [-5.095, -10.216, 7.279], [-2.571, -2.584, 7.278], [-2.624, -5.182, 7.279], [-2.869, -3.894, 8.115], [-5.087, -8.839, 8.121], [-2.636, -6.578, 8.137], [-2.426, -1.287, 8.131], [-4.452, -3.813, 8.344], [-5.214, -0.399, 8.492], [-1.2, -1.134, 9.011], [-1.688, -6.742, 9.315], [-5.756, -8.254, 9.358], [-3.173, -8.78, 9.626], [-4.315, -5.963, 9.792], [-1.488, -3.781, 9.96], [-3.787, -1.329, 9.927], [-1.166, -1.305, 10.929], [-2.067, -6.296, 11.023], [-5.525, -8.784, 10.99], [-4.201, -3.766, 11.233], [-4.577, -10.158, 11.8], [-3.129, -4.977, 11.925], [-5.19, -2.502, 11.928], [-6.395, -7.556, 12.0], [-2.597, -2.45, 12.836], [-7.105, -10.108, 12.765], [-3.875, -7.599, 12.79], [-5.757, -5.05, 12.872], [-5.157, -2.45, 13.808], [-4.514, -10.126, 13.77], [-6.423, -7.575, 13.821], [-3.194, -5.004, 13.818], [-4.175, -3.739, 14.722], [-1.008, -1.175, 14.706], [-5.473, -8.859, 14.703], [-2.265, -6.299, 14.734], [-1.619, -3.732, 15.669], [-3.556, -1.173, 15.648], [-2.907, -8.83, 15.656], [-4.825, -6.317, 15.672], [-4.179, -3.739, 16.625], [-1.004, -1.177, 16.632], [-5.47, -8.867, 16.638], [-2.276, -6.289, 16.65], [-3.208, -5.021, 17.558], [-5.145, -2.46, 17.552], [-4.531, -10.128, 17.557], [-6.429, -7.578, 17.577], [-5.736, -5.01, 18.502], [-2.591, -2.461, 18.503], [-7.107, -10.128, 18.496], [-3.872, -7.571, 18.521]]}}, {"contact_face": "(10-11)", "contact_strains_percent": [6.3, 3.3], "area_angstrom2": 52.2, "formula": "B109N76Y18", "electron_barrier_eV": 2.74, "hole_barrier_eV": 3.04, "interface_energy_J_per_m2": 3.4, "rough_electron_barriers_at_the_semiconductors_upper_and_lower_faces_from_the_field_in_its_middle_eV": [2.28, 3.19], "k_mesh": [4, 4, 1], "largest_force_eV_per_angstrom": 0.234, "relaxation_settled": true, "thickest_mixed_layer_angstrom": 0.2, "contact_atoms": 54, "contact_atoms_over_3.6_angstrom_from_the_semiconductors": 33, "structure_from_the_learned_potential": {"lattice_angstrom": [[5.11, 5.11, 0.0], [-5.11, 5.11, 0.0], [0.008, 4.258, 31.084]], "species": ["B", "B", "B", "Y", "Y", "Y", "B", "B", "B", "B", "B", "Y", "Y", "Y", "B", "B", "B", "B", "N", "N", "N", "N", "N", "N", "N", "B", "B", "B", "B", "B", "B", "B", "B", "N", "N", "N", "N", "N", "N", "N", "N", "B", "B", "B", "B", "B", "B", "B", "B", "N", "N", "N", "N", "N", "N", "N", "N", "B", "B", "B", "B", "B", "B", "B", "B", "N", "N", "N", "N", "N", "N", "N", "N", "B", "B", "B", "B", "B", "B", "B", "B", "N", "N", "N", "N", "N", "N", "N", "N", "B", "B", "B", "B", "B", "B", "B", "B", "N", "N", "N", "N", "N", "N", "N", "N", "B", "B", "B", "B", "B", "B", "B", "B", "N", "N", "N", "N", "N", "N", "N", "N", "B", "B", "B", "B", "B", "B", "B", "B", "N", "N", "N", "N", "N", "N", "N", "N", "B", "B", "B", "B", "B", "B", "B", "B", "N", "N", "N", "N", "N", "N", "N", "N", "B", "B", "B", "B", "B", "B", "B", "B", "N", "N", "N", "N", "N", "B", "B", "B", "Y", "Y", "B", "Y", "B", "B", "B", "B", "B", "B", "Y", "Y", "Y", "B", "B", "B", "B", "B", "B", "Y", "Y", "Y", "B", "B", "B", "B", "B", "B", "Y", "Y", "Y", "B", "B", "B"], "cartesian_positions_angstrom": [[-3.932, 4.138, -12.466], [-0.502, 4.139, -12.445], [2.845, 4.154, -12.432], [1.159, 1.93, -12.045], [-0.541, 7.026, -12.005], [2.866, 7.027, -11.989], [1.175, 4.572, -11.805], [4.561, 4.79, -11.648], [-2.245, 4.771, -11.639], [-2.311, 6.002, -10.331], [-0.456, 0.822, -10.245], [1.145, 8.991, -9.837], [-0.411, 3.917, -9.698], [2.787, 4.048, -9.67], [3.478, 6.598, -9.237], [-3.822, 6.317, -9.106], [-1.42, 6.373, -8.962], [1.703, 6.4, -8.843], [1.268, 2.505, -8.252], [-1.254, 7.66, -8.172], [-1.312, 2.439, -8.113], [1.284, 5.143, -8.124], [1.307, 7.584, -8.072], [-3.825, 5.171, -8.056], [-1.266, 5.196, -8.053], [0.008, 2.515, -7.321], [2.536, 2.549, -7.296], [0.011, 7.644, -7.267], [-2.536, 2.573, -7.222], [-2.523, 5.129, -7.205], [-0.028, 5.137, -7.202], [2.277, 5.116, -7.03], [-4.822, 5.12, -7.026], [2.563, 3.838, -6.354], [0.002, 3.815, -6.349], [-0.006, 8.951, -6.35], [-0.021, 1.258, -6.325], [-2.546, 3.836, -6.317], [-2.552, 6.41, -6.305], [2.567, 6.369, -6.3], [0.003, 6.404, -6.287], [-1.27, 3.827, -5.42], [-1.27, 8.944, -5.409], [1.241, 3.82, -5.403], [-1.274, 6.397, -5.397], [3.835, 6.371, -5.391], [-3.806, 6.401, -5.389], [-3.799, 3.832, -5.389], [1.254, 6.396, -5.37], [1.274, 2.558, -4.513], [3.84, 5.101, -4.51], [-1.276, 7.674, -4.511], [1.271, 5.101, -4.509], [-3.821, 5.114, -4.505], [-1.273, 5.103, -4.512], [-1.274, 2.549, -4.518], [1.279, 7.672, -4.504], [5.118, 5.107, -3.599], [-0.003, 2.557, -3.599], [-2.548, 2.557, -3.597], [-2.542, 5.11, -3.599], [2.56, 2.559, -3.602], [2.557, 5.105, -3.602], [-0.002, 5.108, -3.6], [-0.002, 7.67, -3.597], [0.0, 1.278, -2.71], [0.0, 3.832, -2.71], [-2.555, 3.832, -2.71], [-2.555, 6.387, -2.71], [2.555, 3.832, -2.71], [2.555, 6.387, -2.71], [0.0, 6.387, -2.71], [0.0, 8.942, -2.71], [-3.832, 3.832, -1.807], [1.278, 1.278, -1.807], [3.832, 6.387, -1.807], [-1.278, 3.832, -1.807], [-1.278, 6.387, -1.807], [3.832, 3.832, -1.807], [1.278, 3.832, -1.807], [1.278, 6.387, -1.807], [-3.832, 5.11, -0.903], [1.278, 2.555, -0.903], [-1.278, 2.555, -0.903], [-1.278, 5.11, -0.903], [-1.278, 7.665, -0.903], [3.832, 5.11, -0.903], [1.278, 5.11, -0.903], [1.278, 7.665, -0.903], [-2.555, 2.555, 0.0], [-2.555, 5.11, 0.0], [5.11, 5.11, 0.0], [0.0, 2.555, 0.0], [0.0, 5.11, 0.0], [0.0, 7.665, 0.0], [2.555, 2.555, 0.0], [2.555, 5.11, 0.0], [-2.555, 3.832, 0.903], [-2.555, 6.387, 0.903], [0.0, 1.278, 0.903], [0.0, 3.832, 0.903], [0.0, 6.387, 0.903], [0.0, 8.942, 0.903], [2.555, 3.832, 0.903], [2.555, 6.387, 0.903], [3.832, 6.387, 1.807], [-1.278, 3.832, 1.807], [-3.832, 3.832, 1.807], [1.278, 1.278, 1.807], [1.278, 3.832, 1.807], [1.278, 6.387, 1.807], [-1.278, 6.387, 1.807], [3.832, 3.832, 1.807], [-1.278, 2.555, 2.71], [-1.278, 5.11, 2.71], [-3.832, 5.11, 2.71], [1.278, 2.555, 2.71], [1.278, 5.11, 2.71], [1.278, 7.665, 2.71], [-1.278, 7.665, 2.71], [3.832, 5.11, 2.71], [5.115, 5.107, 3.593], [0.001, 2.546, 3.593], [2.558, 7.657, 3.604], [-2.551, 5.117, 3.606], [2.557, 2.565, 3.603], [2.555, 5.114, 3.599], [-0.008, 5.118, 3.596], [-0.002, 7.668, 3.605], [-0.016, 3.838, 4.485], [0.02, 1.258, 4.506], [0.014, 8.942, 4.516], [2.559, 3.845, 4.51], [2.536, 6.388, 4.512], [-2.547, 6.395, 4.528], [-0.025, 6.396, 4.529], [-2.547, 3.826, 4.523], [1.254, 3.859, 5.346], [3.827, 6.348, 5.358], [-1.262, 3.8, 5.388], [3.843, 3.866, 5.391], [-3.795, 6.376, 5.406], [1.289, 8.949, 5.404], [1.247, 6.399, 5.411], [-1.298, 6.415, 5.446], [1.262, 2.644, 6.271], [3.851, 5.12, 6.295], [-1.266, 2.506, 6.292], [1.24, 5.1, 6.299], [-3.785, 5.103, 6.366], [1.24, 7.654, 6.37], [-1.259, 5.126, 6.377], [-1.318, 7.682, 6.399], [0.034, 2.283, 6.993], [-0.066, 8.012, 7.129], [-2.5, 4.788, 7.149], [2.539, 4.972, 7.161], [0.025, 5.119, 7.209], [2.569, 7.588, 7.28], [2.434, 2.942, 7.29], [-5.091, 5.136, 7.313], [2.555, 6.221, 8.08], [0.252, 1.417, 8.109], [-2.398, 3.729, 8.106], [-0.151, 8.998, 8.162], [0.115, 5.198, 8.591], [1.667, 1.875, 8.71], [2.538, 6.508, 9.414], [-0.613, 5.94, 9.562], [2.973, 3.924, 9.617], [-0.522, 3.226, 9.674], [-2.222, 6.371, 9.841], [-3.803, 3.947, 9.896], [1.532, 1.923, 10.514], [-0.688, 7.094, 10.641], [2.793, 7.015, 10.793], [1.246, 3.007, 11.876], [-0.583, 8.213, 11.885], [-2.214, 3.029, 12.008], [1.101, 5.748, 12.131], [-0.513, 0.688, 12.249], [-2.205, 5.72, 12.315], [-0.514, 3.561, 12.651], [2.872, 3.648, 12.66], [1.185, 8.76, 12.687], [-0.489, 4.778, 14.128], [2.87, 4.809, 14.119], [-3.944, 4.799, 14.147], [-2.234, 2.504, 14.549], [1.189, 2.531, 14.521], [-0.523, 7.634, 14.504], [1.179, 5.4, 14.88], [4.584, 5.415, 14.904], [-2.233, 5.402, 14.932], [1.172, 6.576, 16.393], [-0.526, 1.475, 16.419], [-2.217, 6.582, 16.419], [-0.526, 4.349, 16.776], [2.887, 4.352, 16.77], [-3.938, 4.34, 16.775], [2.899, 7.186, 17.181], [1.175, 2.101, 17.18], [-0.544, 7.185, 17.166]]}, "structure_relaxed_in_r2scan": {"lattice_angstrom": [[5.11, 5.11, 0.0], [-5.11, 5.11, 0.0], [0.034, 4.206, 31.083]], "species": ["B", "B", "B", "Y", "Y", "Y", "B", "B", "B", "B", "B", "Y", "Y", "Y", "B", "B", "B", "B", "N", "N", "N", "N", "N", "N", "N", "B", "B", "B", "B", "B", "B", "B", "B", "N", "N", "N", "N", "N", "N", "N", "N", "B", "B", "B", "B", "B", "B", "B", "B", "N", "N", "N", "N", "N", "N", "N", "N", "B", "B", "B", "B", "B", "B", "B", "B", "N", "N", "N", "N", "N", "N", "N", "N", "B", "B", "B", "B", "B", "B", "B", "B", "N", "N", "N", "N", "N", "N", "N", "N", "B", "B", "B", "B", "B", "B", "B", "B", "N", "N", "N", "N", "N", "N", "N", "N", "B", "B", "B", "B", "B", "B", "B", "B", "N", "N", "N", "N", "N", "N", "N", "N", "B", "B", "B", "B", "B", "B", "B", "B", "N", "N", "N", "N", "N", "N", "N", "N", "B", "B", "B", "B", "B", "B", "B", "B", "N", "N", "N", "N", "N", "N", "N", "N", "B", "B", "B", "B", "B", "B", "B", "B", "N", "N", "N", "N", "N", "B", "B", "B", "Y", "Y", "B", "Y", "B", "B", "B", "B", "B", "B", "Y", "Y", "Y", "B", "B", "B", "B", "B", "B", "Y", "Y", "Y", "B", "B", "B", "B", "B", "B", "Y", "Y", "Y", "B", "B", "B"], "cartesian_positions_angstrom": [[-3.919, 4.072, -12.429], [-0.493, 4.064, -12.439], [2.849, 4.092, -12.425], [1.163, 1.884, -11.997], [-0.546, 7.007, -11.986], [2.881, 6.966, -11.958], [1.164, 4.517, -11.838], [4.562, 4.732, -11.62], [-2.236, 4.696, -11.627], [-2.25, 5.936, -10.351], [-0.427, 0.805, -10.212], [1.15, 8.996, -9.812], [-0.404, 3.916, -9.671], [2.78, 4.093, -9.646], [3.542, 6.438, -9.046], [-3.81, 6.318, -9.063], [-1.447, 6.358, -8.948], [1.715, 6.355, -8.776], [1.276, 2.507, -8.25], [-1.26, 7.654, -8.197], [-1.304, 2.459, -8.109], [1.23, 5.131, -8.105], [1.309, 7.579, -8.083], [-3.832, 5.169, -8.045], [-1.293, 5.181, -8.055], [0.004, 2.522, -7.31], [2.543, 2.557, -7.295], [0.006, 7.635, -7.282], [-2.536, 2.581, -7.22], [-2.542, 5.116, -7.206], [-0.034, 5.129, -7.205], [2.395, 5.132, -7.149], [-4.904, 5.114, -7.081], [2.554, 3.839, -6.359], [-0.004, 3.809, -6.344], [-0.002, 8.938, -6.344], [-0.008, 1.264, -6.321], [-2.55, 3.837, -6.306], [-2.554, 6.411, -6.305], [2.555, 6.379, -6.29], [-0.006, 6.399, -6.292], [-1.273, 3.819, -5.426], [-1.279, 8.941, -5.438], [1.255, 3.826, -5.432], [-1.279, 6.398, -5.417], [3.828, 6.372, -5.415], [-3.808, 6.399, -5.409], [-3.811, 3.825, -5.406], [1.263, 6.395, -5.403], [1.278, 2.558, -4.516], [3.834, 5.098, -4.516], [-1.273, 7.673, -4.515], [1.273, 5.104, -4.514], [-3.829, 5.11, -4.511], [-1.277, 5.105, -4.515], [-1.268, 2.544, -4.514], [1.279, 7.669, -4.503], [5.111, 5.108, -3.614], [0.001, 2.556, -3.613], [-2.546, 2.555, -3.613], [-2.549, 5.108, -3.614], [2.56, 2.56, -3.616], [2.554, 5.106, -3.617], [-0.004, 5.108, -3.616], [0.0, 7.669, -3.611], [0.0, 1.278, -2.71], [0.0, 3.832, -2.71], [-2.555, 3.832, -2.71], [-2.555, 6.387, -2.71], [2.555, 3.832, -2.71], [2.555, 6.387, -2.71], [0.0, 6.387, -2.71], [0.0, 8.942, -2.71], [-3.832, 3.832, -1.807], [1.278, 1.278, -1.807], [3.832, 6.387, -1.807], [-1.278, 3.832, -1.807], [-1.278, 6.387, -1.807], [3.832, 3.832, -1.807], [1.278, 3.832, -1.807], [1.278, 6.387, -1.807], [-3.832, 5.11, -0.903], [1.278, 2.555, -0.903], [-1.278, 2.555, -0.903], [-1.278, 5.11, -0.903], [-1.278, 7.665, -0.903], [3.832, 5.11, -0.903], [1.278, 5.11, -0.903], [1.278, 7.665, -0.903], [-2.555, 2.555, 0.0], [-2.555, 5.11, 0.0], [5.11, 5.11, 0.0], [0.0, 2.555, 0.0], [0.0, 5.11, 0.0], [0.0, 7.665, 0.0], [2.555, 2.555, 0.0], [2.555, 5.11, 0.0], [-2.555, 3.832, 0.903], [-2.555, 6.387, 0.903], [0.0, 1.278, 0.903], [0.0, 3.832, 0.903], [0.0, 6.387, 0.903], [0.0, 8.942, 0.903], [2.555, 3.832, 0.903], [2.555, 6.387, 0.903], [3.832, 6.387, 1.807], [-1.278, 3.832, 1.807], [-3.832, 3.832, 1.807], [1.278, 1.278, 1.807], [1.278, 3.832, 1.807], [1.278, 6.387, 1.807], [-1.278, 6.387, 1.807], [3.832, 3.832, 1.807], [-1.278, 2.555, 2.71], [-1.278, 5.11, 2.71], [-3.832, 5.11, 2.71], [1.278, 2.555, 2.71], [1.278, 5.11, 2.71], [1.278, 7.665, 2.71], [-1.278, 7.665, 2.71], [3.832, 5.11, 2.71], [5.117, 5.108, 3.607], [0.002, 2.548, 3.603], [2.552, 7.657, 3.611], [-2.551, 5.109, 3.616], [2.559, 2.559, 3.612], [2.553, 5.114, 3.604], [-0.011, 5.121, 3.607], [-0.001, 7.664, 3.615], [-0.015, 3.841, 4.488], [0.019, 1.264, 4.509], [0.006, 8.94, 4.518], [2.56, 3.841, 4.501], [2.541, 6.387, 4.513], [-2.543, 6.389, 4.532], [-0.018, 6.397, 4.531], [-2.549, 3.825, 4.527], [1.256, 3.855, 5.358], [3.83, 6.348, 5.386], [-1.264, 3.798, 5.407], [3.838, 3.865, 5.413], [-3.794, 6.365, 5.423], [1.286, 8.936, 5.424], [1.247, 6.394, 5.432], [-1.29, 6.407, 5.465], [1.272, 2.638, 6.267], [3.848, 5.119, 6.299], [-1.26, 2.505, 6.286], [1.249, 5.091, 6.291], [-3.786, 5.09, 6.365], [1.241, 7.65, 6.366], [-1.258, 5.12, 6.379], [-1.315, 7.677, 6.393], [0.035, 2.304, 6.99], [-0.057, 7.992, 7.132], [-2.505, 4.808, 7.204], [2.542, 4.974, 7.167], [0.032, 5.093, 7.202], [2.583, 7.577, 7.299], [2.438, 2.896, 7.276], [-5.095, 5.129, 7.323], [2.57, 6.222, 8.082], [0.269, 1.422, 8.079], [-2.396, 3.707, 8.108], [-0.134, 8.976, 8.161], [0.137, 5.135, 8.582], [1.695, 1.788, 8.648], [2.601, 6.464, 9.428], [-0.624, 5.883, 9.554], [2.961, 3.833, 9.589], [-0.513, 3.187, 9.72], [-2.264, 6.216, 9.806], [-3.783, 3.795, 9.894], [1.568, 1.844, 10.526], [-0.63, 7.023, 10.657], [2.855, 6.938, 10.822], [1.253, 2.956, 11.893], [-0.577, 8.113, 11.92], [-2.188, 2.935, 12.062], [1.127, 5.691, 12.168], [-0.489, 0.581, 12.274], [-2.196, 5.654, 12.294], [-0.488, 3.5, 12.671], [2.895, 3.568, 12.69], [1.218, 8.666, 12.726], [-0.464, 4.725, 14.144], [2.893, 4.741, 14.137], [-3.914, 4.74, 14.162], [-2.203, 2.415, 14.606], [1.224, 2.421, 14.54], [-0.5, 7.552, 14.552], [1.201, 5.345, 14.886], [4.614, 5.335, 14.914], [-2.206, 5.323, 14.927], [1.183, 6.481, 16.424], [-0.486, 1.401, 16.451], [-2.204, 6.507, 16.438], [-0.489, 4.279, 16.802], [2.914, 4.297, 16.786], [-3.911, 4.3, 16.804], [2.946, 7.101, 17.212], [1.216, 2.001, 17.202], [-0.524, 7.086, 17.187]]}}], "notes_on_the_results": {"notes": ["the search could add or remove atoms at the chemical potentials given, as if from a reservoir, and the interface energy includes what that gained; had the two crystals been their only source, with pure elements left over, the same cells would give 3.53 J/m², or less if those elements reacted in turn"]}, "run_times": ["structure search with the learned potential PET-MAD, 2 runs (203 to 209 atoms): 1,387 to 1,478 s each on 16 vCPUs (AMD EPYC).", "r²SCAN relaxation in our DFT code, 2 runs (203 to 209 atoms): 296 to 382 s each on 16 vCPUs (AMD EPYC, Intel Xeon).", "r²SCAN single point in our DFT code (209 atoms): 633 s on 16 vCPUs (AMD EPYC).", "r²SCAN single point in our DFT code (203 atoms): 92 s on 16 vCPUs (AMD EPYC)."]}